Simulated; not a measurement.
{"formula": "Ca3Ga2Sb4", "space_group": "Pnnm", "property": "Bader charges", "method": {"name": "r²SCAN+rVV10, with Bader's analysis of the density", "program": "our DFT code", "known_error": "In our tests on over 100 crystals, our DFT code's and VASP's mean charges of an element differed by 0.01 e in the median, and by about 0.3 e at most, in perchlorates, where our DFT code's match a calculation with all the electrons."}, "notes": ["Sites are numbered by element in the order of the structure's list, and are given only where an element's atoms differ by 0.05 e or more.", "A Bader charge is not an oxidation state: in a salt it's usually smaller, and in an alloy it also counts how the atoms share the space.", "Our own script averages the atoms' charges, and gives any maximum of the density on a bond between two like atoms of a non-metal or metalloid to those atoms.", "Electrons between the atoms, as in an electride, count as an atom's unless the density has a maximum there.", "The values leave out spin–orbit coupling."], "caution": "The crystal's structure or ground state is in some doubt; see the notes after the results.", "values": {"mean_charges_e": {"Ca": 1.41, "Ga": 0.32, "Sb": -1.22}, "charges_of_unlike_sites_e": {"Sb1": -1.27, "Sb2": -1.16}, "mean_basin_volumes_Å3": {"Ca": 15.1, "Ga": 20.4, "Sb": 43.0}}, "structure": {"cell": {"a": 6.851, "b": 16.795, "c": 4.486}, "sites": [["Ca", "2a", 0, 0, 0], ["Ca", "4g", 0.2765, 0.1945, 0], ["Ga", "4g", 0.1425, 0.4107, 0], ["Sb", "4g", 0.2308, 0.8306, 0], ["Sb", "4g", 0.2409, 0.5663, 0]], "relaxed_in": "r²SCAN+rVV10", "starting_structure": "a calculated one from the Alexandria database"}, "ground_state": {"method": "r²SCAN+rVV10", "program": "our DFT code", "energy_above_hull_meV_per_atom": 30, "magnetic_order": "none"}, "notes_on_the_results": {"notes": ["The remaining notes are on the crystal's structure and ground state.", "The ground state's bands, in r²SCAN+rVV10, touch or overlap only slightly, and that functional can close a real gap."]}, "run_times": {"this_property": ["Our DFT code, r²SCAN+rVV10 single point with Bader charges (18 atoms, 216 k-points): 29 s on 16 vCPUs (Intel Xeon)."]}}